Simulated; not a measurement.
{"formula": "La(BF4)3", "space_group": "P6_3/m", "property": "lattice thermal conductivity", "of": {"temperature_K": 300}, "method": {"name": "the phonons' Boltzmann equation with three-phonon, four-phonon and isotope scattering, and wave-like tunnelling between branches, on forces from r²SCAN", "program": "The DFT code, phono3py 4.13 and FourPhonon 1.3, with our own scripts for the force constants", "known_error": "In our tests near 300 K, some in PBEsol, crystals that were too anharmonic for this method or had imaginary modes came out at 0.3 to 4 times the measured value."}, "notes": ["The crystal is taken as perfectly ordered, and any mixing of its elements on one kind of site, as in a solid solution, would usually lower the conductivity, and greatly if their masses differ widely.", "An element's sites are numbered in the order in which the structure lists them.", "Wavevectors q are in the reciprocal axes of the conventional cell.", "The remaining notes are on the crystal's structure and ground state.", "The gap of a halide in r²SCAN is typically 25 to 35% too narrow, by our tests."], "caution": "Some of these results are doubtful; see the notes after them.", "values": {"conductivity_W_per_m_K": null}, "structure": {"cell": {"a": 9.113, "c": 5.895}, "sites": [["La", "2c", "1/3", "2/3", 0.25], ["B", "6h", 0.3846, 0.0935, 0.25], ["F", "6h", 0.0243, 0.4698, 0.25], ["F", "6h", 0.2161, 0.0152, 0.25], ["F", "12i", 0.1996, 0.7421, 0.5563]], "relaxed_in": "r²SCAN", "starting_structure": "a guess, made by putting other elements into another crystal's structure, and relaxing or resizing it with learned potentials"}, "ground_state": {"method": "r²SCAN", "program": "dft", "energy_above_hull_meV_per_atom": 0, "magnetic_order": "none"}, "notes_on_the_results": {"notes": ["The conductivity isn't settled, since the calculation gives its phonons a mean width of 25.5% of their frequencies, counting none as over 100%, which is too wide for the method, whose limit is 8%. That width may be the method's error, since the crystal has stiff bonds, with phonons up to 1327 cm⁻¹, and where such bonds swing, as in a molecular ion, this method can overstate four-phonon scattering. Without four-phonon scattering, whose calculated rates are unsure once they are so high, the mean width would be 4.5%. The fitted force constants give no imaginary phonon.", "The solution itself came to 0.60 W/(m K), as a mean over directions. That and the figures below may be far off, and count as no values. In our tests, crystals that were too anharmonic mostly came out at 0.4 to 0.9 times their measured conductivities, but CuI at 4 times. The force constants were fitted to the forces in 46 randomly displaced supercells, with Born charges found by perturbation theory with r²SCAN.", "By direction, the solution came to 0.58 W/(m K) in the plane of a and b, and 0.66 along c.", "The heat capacity is 2.17 MJ/(m³ K). In displacements as large as classical thermal motion's, the cubic forces are 15% of the harmonic ones. The strongest bonds set that figure, which says little of a loosely held atom. Over all the modes, most of which carry little heat, the phonons' widths are on average 25.5% of their frequencies, and would be 4.5% without four-phonon scattering. Four-phonon collisions make 55% of the scattering of those that carry the heat.", "Half of the heat is carried by phonons below 38 cm⁻¹, and nine tenths below 352, in a spectrum that reaches 1327 and whose widest gap runs from 545 to 762. Half is carried by free paths of over 1.5 nm, in modes that hold 0.60% of the heat capacity. Half is carried by phonons that are faster than 1.9 km/s, and half by those that live longer than 0.78 ps. These medians follow whichever modes still carry the heat, so more scattering can raise them.", "By frequency, in steps of 100 cm⁻¹ from zero, the shares of the heat are 68, 13, 6, 4, 0, 2, 0, 0, 0 and 2%, with 5% above 1000. By branch, counted from the lowest at each wavevector, the first 6 carry 10, 21, 26, 1, 1 and 1%, and the other 90 together 40%.", "These are the 8 modes with the largest shares of the heat on this mesh of 175 wavevectors, each with its number of equivalent wavevectors, its frequency, speed and lifetime, and their joint share: branch 2 at q = (1/5, 0, 0), ×6, 20 cm⁻¹, 2.2 km/s, 5.7 ps, 15.5%; branch 3 at q = (1/5, 0, 0), ×6, 22 cm⁻¹, 2.3 km/s, 3.4 ps, 10.2%; branch 3 at q = (0, 0, 1/7), ×2, 38 cm⁻¹, 4.5 km/s, 2.0 ps, 7.9%; branch 3 at q = (1/5, 0, 1/7), ×12, 45 cm⁻¹, 3.4 km/s, 0.53 ps, 5.8%; branch 1 at q = (1/5, 0, 0), ×6, 10 cm⁻¹, 1.1 km/s, 4.9 ps, 3.0%; branch 1 at q = (1/5, 0, 1/7), ×12, 21 cm⁻¹, 1.9 km/s, 0.78 ps, 2.7%; branch 2 at q = (1/5, 1/5, 0), ×6, 32 cm⁻¹, 1.9 km/s, 1.5 ps, 2.2%; branch 1 at q = (2/5, 0, 1/7), ×12, 25 cm⁻¹, 1.6 km/s, 1.1 ps, 2.0%. The modes nearest Γ also stand for the longer waves that the mesh misses, so their shares, and those of the lowest frequencies, depend on the mesh. The four-phonon rates are sampled at random, so the lifetime and share of a mode that is scattered mostly that way can be far off.", "It would be 52% higher without four-phonon scattering, the same with one isotope of each element, and the same by relaxation times. Tunnelling between modes gives 82% of it, or 0.50 W/(m K), which is left out of the shares of the heat above. Our own correction for the longest sound waves, which phono3py's mesh samples poorly, gives 3% of the conductivity. In grains of 100 nm, whose walls scatter every phonon, it is 0.60 W/(m K), or 100% as much. That includes 0.50 W/(m K) of tunnelling, which was calculated again with the walls' scattering added to the modes' widths. Of the heat in those grains, tunnelling aside, half is carried below 45 cm⁻¹ and nine tenths below 356, and the lowest three branches carry 56%. With tunnelling, the conductivity within such a grain is 0.57 W/(m K) along a, 0.57 along b and 0.65 along c. Tunnelling isn't calculated again for the mean values without four-phonon scattering and with one isotope of each element, but is held at 0.50 W/(m K).", "By the fitted force constants, the lowest optical mode at Γ is 57 cm⁻¹, moving the atoms mostly perpendicular to c, with 91% of its kinetic energy on F (51% on F2 and 31% on F1); and the lowest mode of the waves that double the cell, at M, is 18 cm⁻¹, moving the atoms mostly perpendicular to c, with 57% of its kinetic energy on F (28% on F3 and 18% on F2) and 36% on La. Under 40 cm⁻¹ the fit can be off by tens of cm⁻¹, and can hide a weak instability. A mode can be low because its atoms are heavy, so these shares needn't show which atom is held most loosely.", "At 300 K its phonons are strongly damped. Heat then also shifts their frequencies, which is left out, and can change the value by a third or more. The widths and the four-phonon share may be too high, and the conductivity too low, since the crystal has stiff bonds, with phonons up to 1327 cm⁻¹, and where such bonds swing, as in a molecular ion, this method can overstate four-phonon scattering.", "In its harmonic spectrum, by frozen waves, a mode at Γ or on the zone's boundary is too soft, beside the calculation's noise, to be sure of its frequency or that it's real."]}, "run_times": {"this_property": ["Drawing of randomly displaced supercells: 2 s on 4 vCPUs (AMD EPYC).", "r²SCAN single point, 50 runs: from 10 s (96 atoms, 4 k-points) to 31 s (160 atoms, 6 k-points) on 16 vCPUs (AMD EPYC), summing to 16 min.", "r²SCAN DFPT permittivity and Born charges with their ground state (32 atoms, 36 k-points, further k-points of its own for the field's response): 19 s on 16 vCPUs (AMD EPYC).", "phono3py and FourPhonon, phonon Boltzmann transport with three-phonon scattering and randomly sampled four-phonon processes, after a fit of force constants to given forces (32 atoms, 175 three-phonon q-points): 3.8 min on 16 vCPUs (AMD EPYC).", "Together these used 5.2 vCPU-hours."]}}